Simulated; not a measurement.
{"series": "A molecule breaks one of a surface atom's bonds (the etchant: HF; the proton's relay: NH₃; the surface: α-cristobalite SiO₂(101) with 4.9 NH₂ per nm²; the site: 1; the atom's end groups at first: F; the kind of bond: one to the solid; the earlier steps' gas: HF)", "what_changes": "the number of earlier steps on that atom", "about": "These values are gathered from the members' own records, and the series may have further members that aren't given here. A pair of members is compared in the methods that have both. The methods disagree on it if two put it in opposite orders, each by more than any stated margin, and it's otherwise too close to tell if one is within that margin. Signs are counted likewise. A percentage is null where the mean size is within the margin. Agreement between methods doesn't show that they're right.", "quantities": [{"quantity": "the barrier from the lowest earlier minimum on the surface to the saddle, in eV", "methods_and_checks": ["Plane-wave PAW DFT on slabs in VASP 6.6.1, with no zero-point terms. A learned potential proposed the structures, r²SCAN+rVV10 converged them, and any other method is a single point on those. Where 17 saddles from the same search were set against experiments, mostly for small molecules on silicon and metals, r²SCAN+rVV10's energy from the gas was off by 0.38 eV on average (70% of their mean size), and too low in 16. Against seven measured activation energies of eliminations from silanes, halodisilanes and germanes in the gas, r²SCAN+rVV10 with zero-point terms was off by 0.18 eV on average (8%), and missed our mark on the changes between like reactions (0.28 eV off, or about 100% of their mean size). On those molecules ωB97M-V (7%) and CCSD(T) (5%) met our marks. The highest step of one atom's removal didn't predict the measured activation energies of eight whole etches of Si and SiO₂, and missed our mark. Three of those, all by halogens or their atoms, had a stage for which no path to a stable product was found, and the other five were off by 0.8 eV on average (about 80%). These checks, and any counts of repeated searches, are from calculations in our DFT code, another code. The quickest 26 of 28 steps that were searched afresh in both codes had the same sort of outcome, though in one a search found only a part of the path. Their r²SCAN+rVV10 barriers and other energies differed by a mean 0.018 eV (under 2%), and by at most 0.05 eV but for two reaction energies (0.13 and 0.28 eV), whose searches probably found different products. The other 2 weren't compared. RPBE has no dispersion term, so can put a state that dispersion binds, as it does a large adsorbed molecule, far too high. The methods' agreement is therefore also counted without it. A value “on a cluster” is a hybrid's on the slab, corrected to the named method on a cluster that is cut from it, and so isn't independent of that hybrid's."], "members": [{"member": "0, (*O)₃SiF, bond to *O (a back bond)", "note": "Its own record lists a doubt.", "r²SCAN+rVV10": 0.81, "CCSD(T) on a cluster": 0.9, "HSE06-D3(BJ)": 0.95, "rev-vdW-DF2": 0.9, "RPBE": 1.19, "ωB97M-V on a cluster": 0.84}, {"member": "1, (*O)₂SiF₂, bond to *O (a back bond)", "note": "Only a part of the step has a saddle."}, {"member": "2, (*O)SiF₃, bond to *O (a back bond)", "note": "Its own record lists a doubt.", "r²SCAN+rVV10": 0.74, "CCSD(T) on a cluster": 0.74, "HSE06-D3(BJ)": 0.71, "rev-vdW-DF2": 0.66, "RPBE": 0.72, "ωB97M-V on a cluster": 0.81}], "agreement": {"margin": 0.03, "all methods but CCSD(T) on a cluster and RPBE and ωB97M-V on a cluster": {"on_each_member's_sign": {"agree": 2, "disagree": 0}, "on_each_pair's_order": {"agree": 1, "disagree": 0}}, "all methods": {"on_each_member's_sign": {"agree": 2, "disagree": 0}, "on_each_pair's_order": {"agree": 0, "disagree": 0, "too_close_to_tell": 1}}, "HSE06-D3(BJ) against r²SCAN+rVV10": {"on_each_member's_sign": {"agree": 2, "disagree": 0}, "on_each_pair's_order": {"agree": 1, "disagree": 0}, "mean_difference": 0.055, "mean_absolute_difference_as_percent_of_the_mean_size": 11.0, "mean_absolute_difference_in_changes_between_members_as_percent_of_their_mean_size": 242.9}, "rev-vdW-DF2 against r²SCAN+rVV10": {"on_each_member's_sign": {"agree": 2, "disagree": 0}, "on_each_pair's_order": {"agree": 1, "disagree": 0}, "mean_difference": 0.005, "mean_absolute_difference_as_percent_of_the_mean_size": 11.0, "mean_absolute_difference_in_changes_between_members_as_percent_of_their_mean_size": 242.9}, "CCSD(T) on a cluster against r²SCAN+rVV10": {"on_each_member's_sign": {"agree": 2, "disagree": 0}, "on_each_pair's_order": {"agree": 1, "disagree": 0}, "mean_difference": 0.045, "mean_absolute_difference_as_percent_of_the_mean_size": 5.8, "mean_absolute_difference_in_changes_between_members_as_percent_of_their_mean_size": 128.6}, "RPBE against r²SCAN+rVV10": {"on_each_member's_sign": {"agree": 2, "disagree": 0}, "on_each_pair's_order": {"agree": 1, "disagree": 0}, "mean_difference": 0.18, "mean_absolute_difference_as_percent_of_the_mean_size": 25.8, "mean_absolute_difference_in_changes_between_members_as_percent_of_their_mean_size": 571.4}, "ωB97M-V on a cluster against r²SCAN+rVV10": {"on_each_member's_sign": {"agree": 2, "disagree": 0}, "on_each_pair's_order": {"agree": 0, "disagree": 0, "too_close_to_tell": 1}, "mean_difference": 0.05, "mean_absolute_difference_as_percent_of_the_mean_size": 6.5, "mean_absolute_difference_in_changes_between_members_as_percent_of_their_mean_size": 57.1}}}, {"quantity": "the largest rise on the whole way from the reactants to the products, any desorption included, in eV", "methods_and_checks": ["Plane-wave PAW DFT on slabs in VASP 6.6.1, with no zero-point terms. A learned potential proposed the structures, r²SCAN+rVV10 converged them, and any other method is a single point on those. Where 17 saddles from the same search were set against experiments, mostly for small molecules on silicon and metals, r²SCAN+rVV10's energy from the gas was off by 0.38 eV on average (70% of their mean size), and too low in 16. Against seven measured activation energies of eliminations from silanes, halodisilanes and germanes in the gas, r²SCAN+rVV10 with zero-point terms was off by 0.18 eV on average (8%), and missed our mark on the changes between like reactions (0.28 eV off, or about 100% of their mean size). On those molecules ωB97M-V (7%) and CCSD(T) (5%) met our marks. The highest step of one atom's removal didn't predict the measured activation energies of eight whole etches of Si and SiO₂, and missed our mark. Three of those, all by halogens or their atoms, had a stage for which no path to a stable product was found, and the other five were off by 0.8 eV on average (about 80%). These checks, and any counts of repeated searches, are from calculations in our DFT code, another code. The quickest 26 of 28 steps that were searched afresh in both codes had the same sort of outcome, though in one a search found only a part of the path. Their r²SCAN+rVV10 barriers and other energies differed by a mean 0.018 eV (under 2%), and by at most 0.05 eV but for two reaction energies (0.13 and 0.28 eV), whose searches probably found different products. The other 2 weren't compared. RPBE has no dispersion term, so can put a state that dispersion binds, as it does a large adsorbed molecule, far too high. The methods' agreement is therefore also counted without it. A value “on a cluster” is a hybrid's on the slab, corrected to the named method on a cluster that is cut from it, and so isn't independent of that hybrid's."], "members": [{"member": "0, (*O)₃SiF, bond to *O (a back bond)", "note": "Its own record lists a doubt. It includes the relay's own desorption. In r²SCAN+rVV10 its surface after the step lies 0.49 eV above the lowest product found, so a better way to the gas may need up to that much less.", "r²SCAN+rVV10": 1.25, "CCSD(T) on a cluster": 1.17, "HSE06-D3(BJ)": 1.32, "rev-vdW-DF2": 1.29, "RPBE": 1.19, "ωB97M-V on a cluster": 1.18}, {"member": "1, (*O)₂SiF₂, bond to *O (a back bond)", "note": "Its value was withheld."}, {"member": "2, (*O)SiF₃, bond to *O (a back bond)", "note": "Its own record lists a doubt. It includes the relay's own desorption. In r²SCAN+rVV10 its surface after the step lies 0.31 eV above the lowest product found, so a better way to the gas may need up to that much less.", "r²SCAN+rVV10": 1.94, "CCSD(T) on a cluster": 1.62, "HSE06-D3(BJ)": 1.76, "rev-vdW-DF2": 1.7, "RPBE": 0.72, "ωB97M-V on a cluster": 1.78}], "agreement": {"margin": 0.03, "all methods but CCSD(T) on a cluster and RPBE and ωB97M-V on a cluster": {"on_each_member's_sign": {"agree": 2, "disagree": 0}, "on_each_pair's_order": {"agree": 1, "disagree": 0}}, "all methods": {"on_each_member's_sign": {"agree": 2, "disagree": 0}, "on_each_pair's_order": {"agree": 0, "disagree": 1}}, "HSE06-D3(BJ) against r²SCAN+rVV10": {"on_each_member's_sign": {"agree": 2, "disagree": 0}, "on_each_pair's_order": {"agree": 1, "disagree": 0}, "mean_difference": -0.055, "mean_absolute_difference_as_percent_of_the_mean_size": 7.8, "mean_absolute_difference_in_changes_between_members_as_percent_of_their_mean_size": 36.2}, "rev-vdW-DF2 against r²SCAN+rVV10": {"on_each_member's_sign": {"agree": 2, "disagree": 0}, "on_each_pair's_order": {"agree": 1, "disagree": 0}, "mean_difference": -0.1, "mean_absolute_difference_as_percent_of_the_mean_size": 8.8, "mean_absolute_difference_in_changes_between_members_as_percent_of_their_mean_size": 40.6}, "CCSD(T) on a cluster against r²SCAN+rVV10": {"on_each_member's_sign": {"agree": 2, "disagree": 0}, "on_each_pair's_order": {"agree": 1, "disagree": 0}, "mean_difference": -0.2, "mean_absolute_difference_as_percent_of_the_mean_size": 12.5, "mean_absolute_difference_in_changes_between_members_as_percent_of_their_mean_size": 34.8}, "RPBE against r²SCAN+rVV10": {"on_each_member's_sign": {"agree": 2, "disagree": 0}, "on_each_pair's_order": {"agree": 0, "disagree": 1}, "mean_difference": -0.64, "mean_absolute_difference_as_percent_of_the_mean_size": 40.1, "mean_absolute_difference_in_changes_between_members_as_percent_of_their_mean_size": 168.1}, "ωB97M-V on a cluster against r²SCAN+rVV10": {"on_each_member's_sign": {"agree": 2, "disagree": 0}, "on_each_pair's_order": {"agree": 1, "disagree": 0}, "mean_difference": -0.115, "mean_absolute_difference_as_percent_of_the_mean_size": 7.2, "mean_absolute_difference_in_changes_between_members_as_percent_of_their_mean_size": 13.0}}}, {"quantity": "the saddle's energy from the gas, in eV", "methods_and_checks": ["Plane-wave PAW DFT on slabs in VASP 6.6.1, with no zero-point terms. A learned potential proposed the structures, r²SCAN+rVV10 converged them, and any other method is a single point on those. Where 17 saddles from the same search were set against experiments, mostly for small molecules on silicon and metals, r²SCAN+rVV10's energy from the gas was off by 0.38 eV on average (70% of their mean size), and too low in 16. Against seven measured activation energies of eliminations from silanes, halodisilanes and germanes in the gas, r²SCAN+rVV10 with zero-point terms was off by 0.18 eV on average (8%), and missed our mark on the changes between like reactions (0.28 eV off, or about 100% of their mean size). On those molecules ωB97M-V (7%) and CCSD(T) (5%) met our marks. The highest step of one atom's removal didn't predict the measured activation energies of eight whole etches of Si and SiO₂, and missed our mark. Three of those, all by halogens or their atoms, had a stage for which no path to a stable product was found, and the other five were off by 0.8 eV on average (about 80%). These checks, and any counts of repeated searches, are from calculations in our DFT code, another code. The quickest 26 of 28 steps that were searched afresh in both codes had the same sort of outcome, though in one a search found only a part of the path. Their r²SCAN+rVV10 barriers and other energies differed by a mean 0.018 eV (under 2%), and by at most 0.05 eV but for two reaction energies (0.13 and 0.28 eV), whose searches probably found different products. The other 2 weren't compared. RPBE has no dispersion term, so can put a state that dispersion binds, as it does a large adsorbed molecule, far too high. The methods' agreement is therefore also counted without it. A value “on a cluster” is a hybrid's on the slab, corrected to the named method on a cluster that is cut from it, and so isn't independent of that hybrid's."], "members": [{"member": "0, (*O)₃SiF, bond to *O (a back bond)", "note": "Its own record lists a doubt.", "r²SCAN+rVV10": -0.46, "CCSD(T) on a cluster": -0.13, "HSE06-D3(BJ)": -0.24, "rev-vdW-DF2": -0.3, "RPBE": 0.62, "ωB97M-V on a cluster": -0.25}, {"member": "1, (*O)₂SiF₂, bond to *O (a back bond)", "note": "Only a part of the step has a saddle."}, {"member": "2, (*O)SiF₃, bond to *O (a back bond)", "note": "Its own record lists a doubt.", "r²SCAN+rVV10": -0.95, "CCSD(T) on a cluster": -0.57, "HSE06-D3(BJ)": -0.72, "rev-vdW-DF2": -0.78, "RPBE": 0.11, "ωB97M-V on a cluster": -0.66}], "agreement": {"margin": 0.03, "all methods but CCSD(T) on a cluster and RPBE and ωB97M-V on a cluster": {"on_each_member's_sign": {"agree": 2, "disagree": 0}, "on_each_pair's_order": {"agree": 1, "disagree": 0}}, "all methods": {"on_each_member's_sign": {"agree": 0, "disagree": 2}, "on_each_pair's_order": {"agree": 1, "disagree": 0}}, "HSE06-D3(BJ) against r²SCAN+rVV10": {"on_each_member's_sign": {"agree": 2, "disagree": 0}, "on_each_pair's_order": {"agree": 1, "disagree": 0}, "mean_difference": 0.225, "mean_absolute_difference_as_percent_of_the_mean_size": 31.9, "mean_absolute_difference_in_changes_between_members_as_percent_of_their_mean_size": 2.0}, "rev-vdW-DF2 against r²SCAN+rVV10": {"on_each_member's_sign": {"agree": 2, "disagree": 0}, "on_each_pair's_order": {"agree": 1, "disagree": 0}, "mean_difference": 0.165, "mean_absolute_difference_as_percent_of_the_mean_size": 23.4, "mean_absolute_difference_in_changes_between_members_as_percent_of_their_mean_size": 2.0}, "CCSD(T) on a cluster against r²SCAN+rVV10": {"on_each_member's_sign": {"agree": 2, "disagree": 0}, "on_each_pair's_order": {"agree": 1, "disagree": 0}, "mean_difference": 0.355, "mean_absolute_difference_as_percent_of_the_mean_size": 50.4, "mean_absolute_difference_in_changes_between_members_as_percent_of_their_mean_size": 10.2}, "RPBE against r²SCAN+rVV10": {"on_each_member's_sign": {"agree": 0, "disagree": 2}, "on_each_pair's_order": {"agree": 1, "disagree": 0}, "mean_difference": 1.07, "mean_absolute_difference_as_percent_of_the_mean_size": 151.8, "mean_absolute_difference_in_changes_between_members_as_percent_of_their_mean_size": 4.1}, "ωB97M-V on a cluster against r²SCAN+rVV10": {"on_each_member's_sign": {"agree": 2, "disagree": 0}, "on_each_pair's_order": {"agree": 1, "disagree": 0}, "mean_difference": 0.25, "mean_absolute_difference_as_percent_of_the_mean_size": 35.5, "mean_absolute_difference_in_changes_between_members_as_percent_of_their_mean_size": 16.3}}}, {"quantity": "the adsorption energy, in eV", "methods_and_checks": ["Plane-wave PAW DFT on slabs in VASP 6.6.1, with no zero-point terms. A learned potential proposed the structures, r²SCAN+rVV10 converged them, and any other method is a single point on those. Where 17 saddles from the same search were set against experiments, mostly for small molecules on silicon and metals, r²SCAN+rVV10's energy from the gas was off by 0.38 eV on average (70% of their mean size), and too low in 16. Against seven measured activation energies of eliminations from silanes, halodisilanes and germanes in the gas, r²SCAN+rVV10 with zero-point terms was off by 0.18 eV on average (8%), and missed our mark on the changes between like reactions (0.28 eV off, or about 100% of their mean size). On those molecules ωB97M-V (7%) and CCSD(T) (5%) met our marks. The highest step of one atom's removal didn't predict the measured activation energies of eight whole etches of Si and SiO₂, and missed our mark. Three of those, all by halogens or their atoms, had a stage for which no path to a stable product was found, and the other five were off by 0.8 eV on average (about 80%). These checks, and any counts of repeated searches, are from calculations in our DFT code, another code. The quickest 26 of 28 steps that were searched afresh in both codes had the same sort of outcome, though in one a search found only a part of the path. Their r²SCAN+rVV10 barriers and other energies differed by a mean 0.018 eV (under 2%), and by at most 0.05 eV but for two reaction energies (0.13 and 0.28 eV), whose searches probably found different products. The other 2 weren't compared. RPBE has no dispersion term, so can put a state that dispersion binds, as it does a large adsorbed molecule, far too high. The methods' agreement is therefore also counted without it. A value “on a cluster” is a hybrid's on the slab, corrected to the named method on a cluster that is cut from it, and so isn't independent of that hybrid's."], "members": [{"member": "0, (*O)₃SiF, bond to *O (a back bond)", "note": "Its own record lists a doubt.", "r²SCAN+rVV10": -1.27, "CCSD(T) on a cluster": -1.03, "HSE06-D3(BJ)": -1.19, "rev-vdW-DF2": -1.2, "RPBE": -0.57, "ωB97M-V on a cluster": -1.09}, {"member": "1, (*O)₂SiF₂, bond to *O (a back bond)", "note": "Its own record lists a doubt.", "r²SCAN+rVV10": -1.3, "CCSD(T) on a cluster": -1.07, "HSE06-D3(BJ)": -1.19, "rev-vdW-DF2": -1.19, "RPBE": -0.48, "ωB97M-V on a cluster": -1.13}, {"member": "2, (*O)SiF₃, bond to *O (a back bond)", "note": "Its own record lists a doubt.", "r²SCAN+rVV10": -1.36, "CCSD(T) on a cluster": -1.06, "HSE06-D3(BJ)": -1.25, "rev-vdW-DF2": -1.26, "RPBE": -0.61, "ωB97M-V on a cluster": -1.13}], "agreement": {"margin": 0.03, "all methods but CCSD(T) on a cluster and RPBE and ωB97M-V on a cluster": {"on_each_member's_sign": {"agree": 3, "disagree": 0}, "on_each_pair's_order": {"agree": 2, "disagree": 0, "too_close_to_tell": 1}}, "all methods": {"on_each_member's_sign": {"agree": 3, "disagree": 0}, "on_each_pair's_order": {"agree": 0, "disagree": 1, "too_close_to_tell": 2}}, "HSE06-D3(BJ) against r²SCAN+rVV10": {"on_each_member's_sign": {"agree": 3, "disagree": 0}, "on_each_pair's_order": {"agree": 2, "disagree": 0, "too_close_to_tell": 1}, "mean_difference": 0.1, "mean_absolute_difference_as_percent_of_the_mean_size": 7.6, "mean_absolute_difference_in_changes_between_members_as_percent_of_their_mean_size": 33.3}, "rev-vdW-DF2 against r²SCAN+rVV10": {"on_each_member's_sign": {"agree": 3, "disagree": 0}, "on_each_pair's_order": {"agree": 2, "disagree": 0, "too_close_to_tell": 1}, "mean_difference": 0.0933, "mean_absolute_difference_as_percent_of_the_mean_size": 7.1, "mean_absolute_difference_in_changes_between_members_as_percent_of_their_mean_size": 44.4}, "CCSD(T) on a cluster against r²SCAN+rVV10": {"on_each_member's_sign": {"agree": 3, "disagree": 0}, "on_each_pair's_order": {"agree": 0, "disagree": 0, "too_close_to_tell": 3}, "mean_difference": 0.257, "mean_absolute_difference_as_percent_of_the_mean_size": 19.6, "mean_absolute_difference_in_changes_between_members_as_percent_of_their_mean_size": 77.8}, "RPBE against r²SCAN+rVV10": {"on_each_member's_sign": {"agree": 3, "disagree": 0}, "on_each_pair's_order": {"agree": 2, "disagree": 0, "too_close_to_tell": 1}, "mean_difference": 0.757, "mean_absolute_difference_as_percent_of_the_mean_size": 57.8, "mean_absolute_difference_in_changes_between_members_as_percent_of_their_mean_size": 133.3}, "ωB97M-V on a cluster against r²SCAN+rVV10": {"on_each_member's_sign": {"agree": 3, "disagree": 0}, "on_each_pair's_order": {"agree": 1, "disagree": 0, "too_close_to_tell": 2}, "mean_difference": 0.193, "mean_absolute_difference_as_percent_of_the_mean_size": 14.8, "mean_absolute_difference_in_changes_between_members_as_percent_of_their_mean_size": 66.7}}}, {"quantity": "the reaction energy, in eV", "methods_and_checks": ["Plane-wave PAW DFT on slabs in VASP 6.6.1, with no zero-point terms. A learned potential proposed the structures, r²SCAN+rVV10 converged them, and any other method is a single point on those. Where 17 saddles from the same search were set against experiments, mostly for small molecules on silicon and metals, r²SCAN+rVV10's energy from the gas was off by 0.38 eV on average (70% of their mean size), and too low in 16. Against seven measured activation energies of eliminations from silanes, halodisilanes and germanes in the gas, r²SCAN+rVV10 with zero-point terms was off by 0.18 eV on average (8%), and missed our mark on the changes between like reactions (0.28 eV off, or about 100% of their mean size). On those molecules ωB97M-V (7%) and CCSD(T) (5%) met our marks. The highest step of one atom's removal didn't predict the measured activation energies of eight whole etches of Si and SiO₂, and missed our mark. Three of those, all by halogens or their atoms, had a stage for which no path to a stable product was found, and the other five were off by 0.8 eV on average (about 80%). These checks, and any counts of repeated searches, are from calculations in our DFT code, another code. The quickest 26 of 28 steps that were searched afresh in both codes had the same sort of outcome, though in one a search found only a part of the path. Their r²SCAN+rVV10 barriers and other energies differed by a mean 0.018 eV (under 2%), and by at most 0.05 eV but for two reaction energies (0.13 and 0.28 eV), whose searches probably found different products. The other 2 weren't compared. RPBE has no dispersion term, so can put a state that dispersion binds, as it does a large adsorbed molecule, far too high. The methods' agreement is therefore also counted without it. A value “on a cluster” is a hybrid's on the slab, corrected to the named method on a cluster that is cut from it, and so isn't independent of that hybrid's."], "members": [{"member": "0, (*O)₃SiF, bond to *O (a back bond)", "note": "Its own record lists a doubt. It's to the lowest product found, which is at another bond or site than the path. The path's own is -0.03 eV in r²SCAN+rVV10.", "r²SCAN+rVV10": -0.51, "HSE06-D3(BJ)": -0.37, "rev-vdW-DF2": -0.42, "RPBE": -0.11}, {"member": "1, (*O)₂SiF₂, bond to *O (a back bond)", "note": "Its own record lists a doubt. It's to the lowest product found, which is at another bond or site than the path.", "r²SCAN+rVV10": -0.5, "HSE06-D3(BJ)": -0.4, "rev-vdW-DF2": -0.44, "RPBE": -0.27}, {"member": "2, (*O)SiF₃, bond to *O (a back bond)", "note": "Its own record lists a doubt. It's to the lowest product found. The path's own is +0.25 eV in r²SCAN+rVV10.", "r²SCAN+rVV10": -0.06, "HSE06-D3(BJ)": 0.01, "rev-vdW-DF2": -0.08, "RPBE": -0.45}], "agreement": {"margin": 0.03, "all methods but RPBE": {"on_each_member's_sign": {"agree": 2, "disagree": 0, "too_close_to_tell": 1}, "on_each_pair's_order": {"agree": 2, "disagree": 0, "too_close_to_tell": 1}}, "all methods": {"on_each_member's_sign": {"agree": 2, "disagree": 0, "too_close_to_tell": 1}, "on_each_pair's_order": {"agree": 0, "disagree": 2, "too_close_to_tell": 1}}, "HSE06-D3(BJ) against r²SCAN+rVV10": {"on_each_member's_sign": {"agree": 2, "disagree": 0, "too_close_to_tell": 1}, "on_each_pair's_order": {"agree": 2, "disagree": 0, "too_close_to_tell": 1}, "mean_difference": 0.103, "mean_absolute_difference_as_percent_of_the_mean_size": 29.0, "mean_absolute_difference_in_changes_between_members_as_percent_of_their_mean_size": 15.6}, "rev-vdW-DF2 against r²SCAN+rVV10": {"on_each_member's_sign": {"agree": 3, "disagree": 0}, "on_each_pair's_order": {"agree": 2, "disagree": 0, "too_close_to_tell": 1}, "mean_difference": 0.0433, "mean_absolute_difference_as_percent_of_the_mean_size": 15.9, "mean_absolute_difference_in_changes_between_members_as_percent_of_their_mean_size": 24.4}, "RPBE against r²SCAN+rVV10": {"on_each_member's_sign": {"agree": 3, "disagree": 0}, "on_each_pair's_order": {"agree": 0, "disagree": 2, "too_close_to_tell": 1}, "mean_difference": 0.08, "mean_absolute_difference_as_percent_of_the_mean_size": 95.3, "mean_absolute_difference_in_changes_between_members_as_percent_of_their_mean_size": 175.6}}}]}